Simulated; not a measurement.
{"formula": "AgMoSbO6", "space_group": "P-31c", "property": "point defect", "of": {"defect": "Ag vacancy"}, "method": {"name": "r²SCAN supercell at one k-point, searched from several starting structures in PBEsol, corrected for its size, and set against HSE06's band edges", "program": "VASP 6.6.1, with our DFT code for the band edges and the permittivity, and pydefect 0.10.1 for the correction"}, "notes": ["The band edges are HSE06's, by our DFT code, 1.3 eV apart. Aligned by the mean electrostatic potential, HSE06's valence-band top lies 0.75 eV below r²SCAN's, and its conduction-band bottom 0.21 eV above r²SCAN's, whose gap is 0.38 eV with the supercell's settings. These values leave out spin–orbit coupling, which narrows the ground state's gap by 0.02 eV. Unless it is said below, a deep level stays put while those edges move, so its depth changes by that edge's shift.", "The remaining notes are on the crystal's structure and ground state.", "r²SCAN puts Cu's and Ag's filled d levels too high, so such a compound's gap is typically 0.8 to 1.5 eV too narrow, and can close."], "caution": "Some of these results are doubtful; see the notes after them.", "values": {"stable_charges": null, "transition_levels": null, "formation_energy_with_fermi_level_at_valence_band_top_eV": null, "formation_energy_with_fermi_level_in_mid_gap_eV": null}, "structure": {"cell": {"a": 5.264, "c": 9.94}, "sites": [["Ag", "2b", 0, 0, 0], ["Mo", "2c", "1/3", "2/3", 0.25], ["Sb", "2d", "2/3", "1/3", 0.25], ["O", "12i", 0.0086, 0.388, 0.1418]], "relaxed_in": "r²SCAN", "starting_structure": "a calculated one from the Alexandria database"}, "ground_state": {"method": "r²SCAN", "program": "our DFT code", "energy_above_hull_meV_per_atom": 115, "magnetic_order": "none"}, "notes_on_the_results": {"notes": ["By its imaginary polar vibration the perfect crystal would distort at 0 K, and these numbers are for the undistorted form.", "Charges from +1 to −1 were calculated, in a supercell of 72 atoms whose images lie 9.9 Å apart. There, at one mean-value k-point, away from Γ, VASP relaxed eight defect structures with PBEsol, and then, with r²SCAN, the best at each charge that the defect held. A relaxation stops, often at its first step in the second functional, once it is predicted to gain under 4 meV more in the first or 8 meV in the second, and that gain is counted. One that runs out of steps may have up to 50 meV left. The size correction (after Kumagai and Oba) uses a static permittivity taken as 23 to 111 by axis. In our DFT code's perturbation theory with r²SCAN a polar vibration is imaginary, at 66i cm⁻¹, so the crystal has no static permittivity of its own, and that vibration is taken as real and very soft.", "The defect's levels aren't settled, since the perfect crystal itself gains by the distortion that the defect sets off.", "What follows is what came out all the same, and none of it is settled. Started from the distortion around one of the defect's states, the perfect supercell falls by 0.11 eV in PBEsol, and each state's energy may hold a gain of that kind. As the Fermi level rises through the gap, the defect's charge goes from 0 to −1. (0/−1) lies 0.28 eV above the valence-band top and 1.07 eV below the conduction-band bottom: its hole traps itself on a single Ag (one with 6 O neighbours). That comes from the closed shell's own orbital, counted from the band edge, which avoids the self-interaction that spreads such a carrier. This level moves with that edge, so HSE06's shift is no part of its depth.", "At a charge of −1, its 6 nearest O (at first 2.46 Å away) move about 0.05 Å outwards. At a charge of 0 the defect has the trapped hole. 59% of its orbital is on one Ag. The Ag's 6 bonds to O, of 2.42 to 2.50 Å, change by between −0.14 and +0.07 Å.", "Formation energy, not settled: 0.97 eV with the Fermi level in mid-gap (1.36 eV at the valence-band top and 0.30 eV at the conduction-band bottom), under the conditions of growth that favour the defect most, with a chemical potential, counted from the element at 0 K, of −0.12 eV for Ag, in equilibrium with O₂ gas at 1000 K and 1 bar, solid AgSbO₃ from the Materials Project and solid AgSb₅O₁₃ (structure by analogy). Under the conditions that favour it least, it costs 0.12 eV more. These energies put the crystal 115 meV per atom above its competing phases of other formulas, so it is taken as level with them, which narrows the chemical potentials' range or fixes them.", "At a charge of 0 the defect can capture an electron from the conduction-band bottom, which frees 1.07 eV. Its luminescence isn't settled, since its levels aren't, so these numbers are only for information. The atoms then move, by 3.9 amu^½ Å in mass-weighted distance, and give 0.43 eV to phonons, so the emission peaks at 0.64 eV. Of that relaxation, 0.21 eV is the correction for the cell's size, mostly for the ions' polarisation beyond it. The motion and its forces are only those within the cell. By the forces that set off that motion, the phonons' mean energy is 41 meV, and so the Huang–Rhys factor is 10. That makes the band 0.31 eV wide at half its height in the cold, and 0.38 eV at 300 K. The two states' parabolas cross 0.24 eV up, which is the classical barrier to capture without light. Any error in HSE06's gap passes into these energies."], "on_the_method": {"known_error": "This sort of defect wasn't checked systematically, but donors' levels deeper than 0.1 eV were 0.4 eV from measured ones on average, and anion vacancies' 0.6 eV; formation energies were 0.5 eV off for Schottky and Frenkel pairs, nearly all in halides, and a like calculation of neutral oxygen vacancies was 0.8 eV off."}}, "run_times": {"this_property": ["Our DFT code, r²SCAN single point (18 atoms, 48 k-points): 14 s on 4 vCPUs (Intel Xeon).", "Our DFT code, HSE06 single point with band energies (18 atoms, 75 k-points, bands at 1 k-point): 74 s on 16 vCPUs (Intel Xeon).", "Our DFT code, r²SCAN single point with band energies (18 atoms, 75 k-points, bands at 4 k-points): 12 s on 4 vCPUs (Intel Xeon).", "Our DFT code, r²SCAN DFPT Γ-point phonons, permittivity and Born charges with their ground state (18 atoms, 196 k-points, further k-points of its own for the field's response): 3.5 min on 16 vCPUs (Intel Xeon).", "pydefect, finite-size charge corrections, 11 runs: 2 to 3 s each on 4 vCPUs, summing to 28 s.", "Its runs, timed or not, include those on the perfect crystal, and any on an element, but not those behind its hull of competing phases."]}}